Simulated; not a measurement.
{"formula": "Ti12RhAl3", "space_group": "P4/mmm", "property": "Bader charges", "method": {"name": "r²SCAN, with Bader's analysis of the density", "program": "our DFT code", "known_error": "In our tests on over 100 crystals, our DFT code's and VASP's mean charges of an element differed by 0.01 e in the median, and by about 0.3 e at most, in perchlorates, where our DFT code's match a calculation with all the electrons."}, "notes": ["Sites are numbered by element in the order of the structure's list, and are given only where an element's atoms differ by 0.05 e or more.", "A Bader charge is not an oxidation state: in a salt it's usually smaller, and in an alloy it also counts how the atoms share the space.", "Our own script averages the atoms' charges, and gives any maximum of the density on a bond between two like atoms of a non-metal or metalloid to those atoms.", "Electrons between the atoms, as in an electride, count as an atom's unless the density has a maximum there."], "caution": "The crystal's structure or ground state is in some doubt; see the notes after the results.", "values": {"mean_charges_e": {"Ti": 0.55, "Rh": -2.43, "Al": -1.38}, "charges_of_unlike_sites_e": {"Ti1": 0.81, "Ti2": 0.46, "Ti3": 0.5, "Ti4": 0.63, "Ti5": 0.44}, "mean_basin_volumes_Å3": {"Ti": 14.1, "Rh": 26.6, "Al": 22.1}}, "structure": {"cell": {"a": 3.982, "c": 16.532}, "sites": [["Ti", "1a", 0, 0, 0], ["Ti", "1b", 0, 0, 0.5], ["Ti", "2g", 0, 0, 0.2485], ["Ti", "4i", 0, 0.5, 0.125], ["Ti", "4i", 0, 0.5, 0.3761], ["Rh", "1c", 0.5, 0.5, 0], ["Al", "1d", 0.5, 0.5, 0.5], ["Al", "2h", 0.5, 0.5, 0.249]], "relaxed_in": "r²SCAN", "starting_structure": "a calculated one from the Alexandria database"}, "ground_state": {"method": "r²SCAN", "program": "our DFT code", "energy_above_hull_meV_per_atom": 82, "magnetic_order": "antiferromagnetic", "kind_of_order_is_decided_in_this_method": false}, "notes_on_the_results": {"notes": ["The remaining notes are on the crystal's structure and ground state.", "The magnetic order is undecided, since the lowest states are too close to rank with confidence. DFT often gives a metal weak moments that the real one lacks, so this one's may not be real."]}, "run_times": {"this_property": ["Our DFT code, r²SCAN single point with Bader charges (16 atoms, 864 k-points, spin-polarised): 4.6 min on 16 vCPUs (Intel Xeon)."]}}